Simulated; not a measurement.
{"formula": "C16H12I2", "space_group": "R-3m", "property": "spin–orbit splittings at the band edges", "method": {"name": "r²SCAN with spin–orbit coupling", "program": "dft", "known_error": "In our tests on 11 semiconductors with no atom heavier than tellurium, r²SCAN's split-off energies were typically 5% under the measured ones (in Carrier and Wei, arXiv:cond-mat/0403409), while its gaps are usually too narrow, and its spin splittings have had only one test against measurement (Sakano et al., arXiv:1205.3005)."}, "notes": ["The bands, and so the gap, were made self-consistent with spin–orbit coupling, with no atom moved.", "The crystal has an inversion, which with time reversal keeps every level twofold, so no band's spins are split.", "Coordinates of k are in the reciprocal axes of the conventional cell.", "The remaining notes are on the crystal's structure and ground state.", "In a crystal of molecules, the gap in r²SCAN+rVV10 was typically 35 to 45% narrower than by G₀W₀ in our tests."], "structure": {"cell": {"a": 8.641, "c": 15.485}, "sites": [["C", "6c", 0, 0, 0.0469], ["C", "6c", 0, 0, 0.2193], ["C", "18h", 0.0862, 0.9138, 0.1625], ["C", "18h", 0.0857, 0.9143, 0.8951], ["H", "18h", 0.1537, 0.8463, 0.9199], ["H", "18h", 0.1545, 0.8455, 0.1867], ["I", "6c", 0, 0, 0.3593]], "relaxed_in": "r²SCAN+rVV10", "starting_structure": "a measured one from the Crystallography Open Database"}, "values": {"r²SCAN_gap_without_the_coupling_eV": 3.37, "r²SCAN_gap_with_the_coupling_eV": 3.27, "valence_top_at": "zone-boundary point k = (0.5, 0, 0.5)", "conduction_bottom_at": "zone-boundary point k = (0, 0, 1.5)", "valence_spin_splitting_meV": 0, "valence_spin_splitting_coefficient_α_eV_Å": 0, "conduction_spin_splitting_meV": 0, "conduction_spin_splitting_coefficient_α_eV_Å": 0}, "ground_state": {"method": "r²SCAN+rVV10", "program": "dft", "energy_above_hull_meV_per_atom": 524, "magnetic_order": "none"}, "notes_on_the_results": {"notes": ["Without the coupling, neither edge is a threefold level that lies clear of the other bands, so no split-off energy is given.", "The remaining notes are on the crystal's structure and ground state.", "Its volume ends 7% smaller than in the measured structure from which it began. The calculation leaves out thermal and zero-point expansion."]}, "run_times": {"this_property": ["r²SCAN single point (30 atoms, 32 k-points): 5 s on 4 vCPUs (AMD EPYC).", "r²SCAN single point (30 atoms, 175 k-points): 5 s on 16 vCPUs (AMD EPYC).", "r²SCAN single point with band energies, 2 runs (30 atoms, 32 k-points): 8 s (bands at 44 k-points) and 9 s (bands at 38 k-points) on 16 vCPUs (AMD EPYC).", "r²SCAN single point with band energies (30 atoms, 32 k-points, bands at 15 k-points): 9 s on 4 vCPUs (AMD EPYC).", "r²SCAN+SOC single point with band energies (30 atoms, 32 k-points, with a search for the band edges over many further k-points): 12 s on 16 vCPUs (AMD EPYC).", "Together these used 10 vCPU-minutes."]}}